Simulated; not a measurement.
{"formula": "K5NpO5", "space_group": "C2", "property": "refractive index and optical absorption", "method": {"name": "r²SCAN by independent particles, moved to HSE06's gap, without excitons, local fields, phonons or spin–orbit coupling", "program": "dft", "known_error": "We have no test on magnets, and in our tests on 54 other crystals with direct gaps over 1.2 eV, it missed the refractive index measured below the gap by 3% on average."}, "notes": ["Spin–orbit coupling, which is left out, splits a partly filled f shell, and may change the gap and this spectrum markedly.", "The onsets share the error of HSE06's gap. We have no test on such magnets, and in our tests on four magnetic dioxides of actinides HSE06 missed the measured gap by 0.3 eV on average.", "The remaining notes are on the crystal's structure and ground state.", "A partly filled 5f shell has several states in r²SCAN, and a calculation can end in one that is up to 0.1 eV per atom above the lowest, with another gap and another ranking of the magnetic orders.", "The ground state's moments on neptunium are the spins alone, without the orbital moments that spin–orbit coupling brings. The real moments on neptunium, and their order, may be quite different, or they may vanish.", "r²SCAN puts the filled 5f levels of neptunium too high and the empty ones too low, so the real gap may be much wider than r²SCAN's, as it was by 1.5 to 2 eV in our tests of three dioxides.", "r²SCAN can choose the wrong magnetic order, or give one to a crystal that really has none."], "caution": "Some of these results are doubtful; see the notes after them.", "structure": {"cell": {"a": 11.875, "b": 5.419, "c": 7.247, "beta": 109.8}, "sites": [["K", "2a", 0, 0, 0], ["K", "4c", 0.1692, 0.5015, 0.3453], ["K", "4c", 0.1926, 0.5033, 0.8113], ["Np", "2b", 0, 0.9763, 0.5], ["O", "2b", 0, 0.5865, 0.5], ["O", "4c", 0.1287, 0.005, 0.3629], ["O", "4c", 0.1376, 0.0079, 0.7785]], "relaxed_in": "r²SCAN", "starting_structure": "a calculated one from the Alexandria database"}, "values": {"refractive_index_at_long_wavelengths": 1.73, "electronic_permittivity": 3.01, "refractive_index_at_589_nm": 1.85, "refractive_index_at_589_nm_by_polarisation": {"at 9° from a": 1.78, "nearly perpendicular to the ab plane": 1.82, "along b": 1.94}, "birefringence_at_long_wavelengths": 0.049, "birefringence_at_589_nm": 0.165, "abbe_number": null, "onset_of_direct_absorption_at_1_per_μm_eV": 2.14, "onset_above_band_gap_eV": 0.02, "onset_of_direct_absorption_at_10_per_μm_eV": 4.38, "direct_absorption_at_589_nm_per_μm": 0, "efficiency_of_an_ideal_solar_cell_0.5_μm_thick_by_direct_absorption_percent": 14.6}, "ground_state": {"method": "r²SCAN", "program": "dft", "energy_above_hull_meV_per_atom": 42, "magnetic_order": "antiferromagnetic"}, "notes_on_the_results": {"notes": ["Every transition is moved up by 1.52 eV, which makes the least direct gap 2.12 eV, as in HSE06. That is also its band gap.", "The transition across r²SCAN's least direct gap is weak: its Kane energy 2|p|²/m is 0.04 eV, as a mean over polarisations. No transition at that point up to 3.0 eV higher has a mean Kane energy of 1 eV.", "Some polarisation reaches 1 per μm at 2.12 eV, and each has done so by 2.96 eV. But they don't all reach it at once until 4.19 eV.", "Up to 9 eV, the mean ε₂, smoothed by 0.1 eV, has 6 peaks, of which the lowest in energy and the most prominent are 0.27 at 2.3 eV, 2.8 at 7.2 eV, 2.9 at 7.7 eV and 2.6 at 8.5 eV.", "The mean index doesn't rise from 656 nm to 486, where it is 1.79 and 1.77, so it has no Abbe number.", "Sunlight (AM1.5G) offers 12.1 mA/cm² above the band gap of 2.12 eV, of which a film 500 nm thick on a mirror, with no reflection at its front, absorbs 8.8. With only the radiative loss of a perfect absorber with that gap, a film's efficiency would be 14.6%. That is as uncertain as the absorption near the edge.", "The shift exceeds the gap that it corrects, so the strength of the absorption near the edge is uncertain. Where that absorption is strong, the index is uncertain too, even at long wavelengths. In a magnet one shift for all transitions is crude, and those within an ion's own shell, which colour many such crystals, are missing. With Np, spin–orbit coupling could lower the edge by anything from almost nothing to about 1.2 eV, and no value from this spectrum is corrected for that. If p, d or f levels of Np form a band edge, spin–orbit coupling mixes them, which can brighten a weak or forbidden transition, though not one that parity forbids, and can shrink the spread between polarisations. r²SCAN misplaces the f levels of Np, so the transitions from or to them are unreliable."]}, "run_times": {"this_property": ["HSE06 single point with band energies, 2 runs (22 atoms, 18 k-points, bands at 7 k-points, spin-polarised): 14 to 32 min each on 16 vCPUs (Intel Xeon).", "PBEsol+U single point, 2 runs (22 atoms, 8 k-points, spin-polarised): 33 s to 8.5 min each on 4 vCPUs (Intel Xeon).", "PBEsol+U search for the lowest filling of the orbitals (22 atoms, 8 k-points, spin-polarised, light settings): 7.3 min on 4 vCPUs (Intel Xeon).", "HSE06 single point with band energies, with its SCF unconverged (22 atoms, 18 k-points, bands at 7 k-points, spin-polarised): 2.7 min on 16 vCPUs (Intel Xeon).", "r²SCAN single point with independent-particle optics, 2 runs (22 atoms, 120 k-points, spin-polarised): 2.5 min (1 k-point for the optics, 55 empty bands) and 61 min (109 empty bands, k·p interpolation between the k-points) on 16 vCPUs (Intel Xeon).", "Together these used 31 vCPU-hours."]}}